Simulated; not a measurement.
{"formula": "NaCeO(AsO4)", "space_group": "C2/c", "property": "band gap", "method": {"name": "HSE06, without phonons or spin–orbit coupling, but for the values that name the coupling", "program": "dft", "known_error": "In our three tests on gaps that end in an empty f level, HSE06 without spin–orbit coupling lay 0 to 1.1 eV above the measured optical gap."}, "notes": ["The change that spin–orbit coupling makes to the gap is from HSE06 made self-consistent with it."], "values": {"band_gap_eV": 4.05, "gap_type": "direct", "valence_top_at": "Γ", "conduction_bottom_at": "Γ", "least_direct_gap_eV": 4.05, "band_gap_with_spin_orbit_eV": 3.94, "least_direct_gap_with_spin_orbit_eV": 3.94}, "structure": {"cell": {"a": 7.249, "b": 9.364, "c": 7.821, "beta": 112.69}, "sites": [["Na", "4e", 0, 0.3319, 0.25], ["Ce", "4a", 0, 0, 0], ["As", "4e", 0, 0.6716, 0.25], ["O", "4e", 0, 0.0839, 0.25], ["O", "8f", 0.1065, 0.2234, 0.6371], ["O", "8f", 0.1675, 0.4382, 0.9042]], "relaxed_in": "r²SCAN", "starting_structure": "a calculated one from the Alexandria database"}, "ground_state": {"method": "r²SCAN", "program": "dft", "energy_above_hull_meV_per_atom": 38, "band_gap_eV": 2.34, "magnetic_order": "none"}, "run_times": {"this_property": ["HSE06 single point with band energies, 2 runs (16 atoms): 2.2 min (30 k-points, bands at 6 k-points) and 2.4 min (45 k-points, bands at 7 k-points) on 16 vCPUs (Intel Xeon).", "r²SCAN+SOC single point with band energies (16 atoms, 30 k-points, with a search for the band edges over many further k-points): 19 s on 16 vCPUs (AMD EPYC).", "HSE06+SOC single point with band energies (16 atoms, 30 k-points, bands at 1 k-point): 6.0 min on 16 vCPUs (AMD EPYC).", "Together these used 2.9 vCPU-hours."]}}